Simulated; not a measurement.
{"material": "amorphous Al₇₆Si₁₂Zr₁₂ oxide", "nominal_atomic_percent": {"Al": 29.01, "O": 61.83, "Si": 4.58, "Zr": 4.58}, "how_its_cells_were_made": "The learned potential PET-MAD-S 1.6 cooled 6 melts of about 99 atoms (starting temperature 2900 to 3500 K) at 64 to 77 K/ps, with its pressure corrected to DFT's, to 45% of their starting temperature, and then to 300 K in a few ps. VASP, in r²SCAN+rVV10 without spin, then relaxed each glass's atoms and volume at 0 K. Springs kept the hot anions from pairing. So fast a quench leaves more disorder than a real glass has, and the composition may really crystallise or unmix.", "cells": 6, "density": {"method": "The volume that VASP's r²SCAN+rVV10 gave after the learned potential's quench.", "known_error": "It was 4% from the measured density (root mean square) in 45 oxide glasses and dense films.", "g_per_cm3": 3.42}, "thermal_conductivity": {"method": "Calculated by the harmonic theory of Allen and Feldman, in r²SCAN+rVV10 without spin, by our plane-wave PAW DFT code. That relaxed each cell's atoms again at its volume, to 0.003 eV/Å, and found its force constants by perturbation theory, at 500 eV and Γ. They were interpolated to 4×4×4 wavevectors, with the long-ranged forces of the Born charges. A mode's diffusivity sums its couplings to the others by the heat flux, and we gave that sum's delta function a Gaussian's standard deviation of 1.5 meV, which is four spacings of the lower half of the modes. The modes have Bose–Einstein statistics, and the structure is frozen at every temperature. Anharmonicity, the long free paths of sound waves, any electrons' heat and a film's interfaces are left out.", "known_error": "It usually reads low, and it failed its check on films. For about 55 bulk oxide glasses at room temperature, it gave a median 0.8 of the measured value, and 0.65 to 1.1 for eight in ten. About a quarter of those were measured as diffusivities, which we multiplied by our own heat capacities. For 19 oxide and nitride films the median was 0.8 too, but that range was 0.5 to 1.6, and it predicted the changes between one laboratory's films no better than assuming none. In–Zn and In–Ga–Zn oxides read 0.45 to 0.75, and no oxide of Hf or Zr could be checked. Other temperatures are nearly unchecked, and the cold values can be much lower still, as Si₃N₄'s was at 100 K.", "numerical_tests": "In tests on three to fourteen oxide cells each, other k-points, a higher cutoff or HSE06 moved the value at 300 K by under 2%. Twice the atoms moved Al₂O₃'s by 2%, and SiO₂'s by −1 ± 8%. VASP's force constants, with our own sum, agreed within 3% in two cells.", "cautions": ["Some of these results are doubtful; see the notes after them."], "at_300_k_w_per_m_k": 1.26, "its_standard_error_over_the_cells": 0.03, "by_cell_at_300_k_w_per_m_k": {"1": 1.27, "2": 1.15, "3": 1.29, "4": 1.34, "5": 1.24, "6": 1.28}, "thermal_diffusivity_at_300_k_mm2_per_s": 0.527, "by_temperature_w_per_m_k": {"100 K": 0.505, "150 K": 0.78, "200 K": 0.991, "250 K": 1.15, "300 K": 1.26, "400 K": 1.41, "500 K": 1.5, "600 K": 1.55}, "notes_on_the_results": {"cautions": ["In cells 3, 5 and 6, halving or doubling the Gaussian changes the value at 100 K by 10 to 11%."]}}, "minimum_thermal_conductivity": {"method": "Cahill and Pohl's formula, for comparison, with the speeds of sound from Voigt's averages of VASP's r²SCAN+rVV10 elastic constants. For those a learned potential proposed how the ions follow a strain.", "known_error": "For about 75 oxides and nitrides, the value at 300 K was a median 1.0 times the measured one, and 0.7 to 1.6 for eight in ten. Such cells' Young's moduli average about a fifth under the measured ones, so the speeds are probably a tenth low.", "longitudinal_and_transverse_speeds_km_per_s": [7.38, 4.02], "at_300_k_w_per_m_k": 1.3, "at_high_temperature_w_per_m_k": 1.7}, "thermodynamics": {"method": "Our harmonic sums over the same r²SCAN+rVV10 modes of our DFT code, at constant volume.", "known_error": "They weren't checked against measurements. They leave out anharmonicity, expansion, the glass transition and the configurational entropy.", "heat_capacity_j_per_g_k": {"100 K": 0.212, "150 K": 0.366, "200 K": 0.501, "250 K": 0.612, "300 K": 0.699, "400 K": 0.821, "500 K": 0.895, "600 K": 0.943}, "vibrational_entropy_at_300_k_j_per_k_and_mole_of_atoms": 13.8, "zero_point_energy_mev_per_atom": 90.1}, "vibrations": {"method": "Our sums over the same harmonic r²SCAN+rVV10 modes and Allen–Feldman diffusivities of our DFT code, with the cells pooled. A participation ratio is 1 where all atoms share a mode's energy equally.", "known_error": "They weren't checked against measurements. In four cells of various glasses, VASP's wavenumbers agreed within about 5 cm⁻¹ (root mean square). So small a cell describes the lowest band poorly, and overstates a localised mode's participation ratio.", "columns": ["per cent of the modes", "their mean diffusivity in mm²/s", "per cent of the conductivity at 300 K", "their mean participation ratio at Γ", "per cent of the infrared intensity at Γ, by the Born charges of every cell"], "by_wavenumber_per_cm": {"0 to 100": [3.0, 1.156, 10.1, 0.23, 0.5], "100 to 200": [11.5, 0.682, 21.9, 0.41, 2.4], "200 to 300": [14.6, 0.6, 22.7, 0.49, 5.1], "300 to 400": [14.3, 0.518, 17.2, 0.49, 9.8], "400 to 500": [12.8, 0.461, 11.9, 0.47, 13.7], "500 to 600": [11.1, 0.381, 7.2, 0.42, 12.9], "600 to 700": [9.9, 0.312, 4.3, 0.36, 18.9], "700 to 800": [8.7, 0.267, 2.6, 0.29, 14.4], "800 to 900": [6.8, 0.242, 1.4, 0.2, 10.4], "900 to 1000": [4.5, 0.201, 0.6, 0.13, 5.9], "1000 to 1100": [1.9, 0.109, 0.1, 0.06, 3.5], "1100 to 1200": [0.7, 0.089, 0.0, 0.03, 2.0], "1200 to 1300": [0.2, 0.024, 0.0, 0.02, 0.5]}}, "dielectric_response": {"method": "Perturbation theory in r²SCAN+rVV10 by our DFT code, on a shifted 2×2×2 mesh, with the ions' part from the harmonic modes at Γ. One soft mode can dominate that part in a cell, so these are medians over every cell.", "known_error": "These weren't themselves checked against measurements. In 356 oxide cells both constants were a median 2% above those of a method in VASP, whose static constant erred by about 25% against measured oxides. That one was 1.6 to 1.8 times too high for five of nine films with much La or Zr, and only 0.4 to 0.6 of the four highest measured constants, those of Nb₂O₅, SrTa₂O₆, LaLuO₃ and a bismuth borate.", "electronic_dielectric_constant": 3.0, "static_dielectric_constant": 9.71, "mean_born_charges_e": {"Al": 2.83, "O": -1.91, "Si": 3.26, "Zr": 4.58}}, "run_times": ["r²SCAN+rVV10 relaxation, perturbation theory with a field and Allen–Feldman sums in our DFT code, 6 runs (97 to 102 atoms): 334 to 410 s each on 16 vCPUs (AMD EPYC)."]}